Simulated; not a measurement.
{"formula": "Mg8Zn2Sn", "space_group": "C2/m", "property": "relaxed structure and formation energy", "method": {"name": "r²SCAN", "program": "dft", "known_error": "On alloys and other crystals with few anions or none in our tests, it missed measured formation enthalpies by 0.05 eV per atom and volumes by 1.5% on average. Its competing phases and elements may have used any of our builds. Put on one zero, their energies agreed within 0.13 meV per atom in nine of ten, but about one magnetic run in fifty ended in another state."}, "notes": ["A learned potential took the relaxation's first steps, and DFT finished it. No distortion of lower symmetry was looked for, except any that an order of spins or orbitals brings, so the crystal may be unstable against one.", "The values with spin–orbit coupling rest on a further run, with no atom moved. All the others leave it out.", "The hull is built from a list of measured and predicted phases of these elements, in the same method. Most of those were relaxed by a learned potential and then loosely by DFT, which in a few left the potential's cell as it was.", "The states at the Fermi level are averaged over about 0.1 eV.", "A label such as Mg1 counts that element's sites, in the structure's order.", "The formation energy is relative to hcp Mg, hcp Zn and grey Sn.", "Our list of phases has no other structure of this formula, so none was compared.", "r²SCAN puts grey tin, the reference for Sn, about 0.1 eV per atom too far below white tin, the metal (against the real difference in Mehl et al., arXiv:2010.07168). So a metal's formation energy can be about 0.1 eV too high for each Sn atom, as our fit to measured intermetallics also finds, with a wide scatter. That changes its energy above the hull only where elemental Sn is a competing phase."], "structure": {"cell": {"a": 15.866, "b": 4.542, "c": 6.979, "beta": 113.72}, "sites": [["Mg", "4i", 0.1004, 0, 0.4681], ["Mg", "4i", 0.1767, 0, 0.9353], ["Mg", "4i", 0.3147, 0, 0.7251], ["Mg", "4i", 0.4709, 0, 0.251], ["Zn", "4i", 0.3128, 0, 0.3259], ["Sn", "2a", 0, 0, 0]], "relaxed_in": "r²SCAN", "before_relaxation": {"source": "a calculated one from the Alexandria database", "space_group": "C2/m", "cell": {"a": 15.881, "b": 4.557, "c": 7.166, "beta": 114.87}, "sites": [["Mg", "4i", 0.1008, 0, 0.4677], ["Mg", "4i", 0.1775, 0, 0.9299], ["Mg", "4i", 0.3213, 0, 0.7358], ["Mg", "4i", 0.4683, 0, 0.2532], ["Zn", "4i", 0.3094, 0, 0.3291], ["Sn", "2a", 0, 0, 0]]}}, "values": {"formation_energy_eV_per_atom": -0.061, "energy_above_hull_meV_per_atom": 55, "cohesive_energy_eV_per_atom": 1.87, "band_gap_eV": 0.0, "states_at_fermi_level_per_eV_per_atom": 0.33, "unenhanced_sommerfeld_coefficient_mJ_per_K2_per_mol_of_atoms": 0.77, "density_g_per_cm3": 3.2, "volume_Å3_per_atom": 20.93, "magnetic_order": "none", "formation_energy_with_spin_orbit_eV_per_atom": -0.061, "band_gap_with_spin_orbit_eV": 0.0, "states_at_fermi_level_with_spin_orbit_per_eV_per_atom": 0.33, "dimensions_of_bonding": 3, "is_polar": false, "nearest_neighbours_Å": {"Mg–Zn": 2.71, "Mg–Sn": 3.0}, "neighbours": {"Mg1": "2 Zn at 2.74 Å, 9 Mg at 2.99 to 3.47 Å and 1 Sn at 3.00 Å", "Mg2": "3 Zn (1 at 2.71 and 2 at 2.96 Å), 8 Mg at 2.99 to 3.25 Å and 1 Sn at 3.01 Å [distorted cuboctahedron]", "Mg3": "3 Zn (1 at 2.77 and 2 at 2.97 Å), 8 Mg at 3.09 to 3.51 Å and 2 Sn at 3.60 Å", "Mg4": "1 Zn at 2.76 Å, 2 Sn at 3.01 Å and 9 Mg at 3.03 to 3.51 Å", "Zn": "9 Mg at 2.71 to 2.97 Å", "Sn": "12 Mg (2 at 3.00, 6 at 3.01 and 4 at 3.60 Å) [distorted cuboctahedron]"}, "lowest_mixture_of_other_formulas": [{"formula": "Mg", "share_of_atoms": 0.455}, {"formula": "Mg2Sn", "space_group": "Fm-3m", "share_of_atoms": 0.273, "formation_energy_eV_per_atom": -0.26, "structure_is_from": "the Materials Project"}, {"formula": "MgZn2", "space_group": "P6_3/mmc", "share_of_atoms": 0.273, "formation_energy_eV_per_atom": -0.165, "structure_is_from": "the Materials Project"}], "energy_above_that_mixture_meV_per_atom": 55}, "notes_on_the_results": {"notes": ["The relaxed crystal is itself among the listed phases, one from Alexandria.", "No moments survive from a start with parallel spins."]}, "run_times": {"relaxation_and_ground_state": ["The learned potential PET-MAD, first guess at the structure, which DFT may not use (11 atoms): 15 s on 4 vCPUs (AMD EPYC).", "r²SCAN single point, 2 runs (11 atoms): 10 s (135 k-points, light settings) and 14 s (48 k-points, spin-polarised) on 4 vCPUs (AMD EPYC).", "r²SCAN single point, 2 runs (11 atoms): 8 s (135 k-points, spin-polarised, light settings) and 11 s (384 k-points) on 16 vCPUs (AMD EPYC).", "r²SCAN relaxation, 2 runs (11 atoms): 13 s (160 k-points, 6 steps) and 16 s (384 k-points, 4 steps) on 16 vCPUs (AMD EPYC).", "r²SCAN single point with band energies (11 atoms, 192 k-points, bands at 278 k-points): 13 s on 16 vCPUs (AMD EPYC).", "r²SCAN single point with density of states (11 atoms, 100 k-points, 800-point k-mesh for the density of states): 10 s on 16 vCPUs (AMD EPYC).", "r²SCAN+SOC single point with density of states (11 atoms, 100 k-points, 800-point k-mesh for the density of states): 31 s on 16 vCPUs (AMD EPYC).", "Together these used 30 vCPU-minutes."]}}